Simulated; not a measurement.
{"step": "SiH2Cl2* → SiH2Cl* + Cl*", "face": "tetragonal WSi₂(112)", "about": "Part of a network of reactions for the thermal atomic layer deposition of WSi2 on itself. The slab was cut from the crystal at rev-vdW-DF2's lattice (a = 3.226, c = 7.858 Å), and is 8.4 Å thick, with its lowest 57% of atoms held and Si outermost. In rev-vdW-DF2 it had the lowest surface energy of 19 endings of 9 low-index faces that aren't polar, each in its smallest cell, at chemical potentials midway between those of the film's equilibria with its two neighbouring solids. In rev-vdW-DF2's tests of this slab with Cl, CO and an adatom, a finer k-mesh than the energies' moved an energy of adsorption by up to 0.005 eV (0.3%), a wider cell (where the site was the same) by 0.04 eV (2.4%), and more held layers by 0.09 eV (5.5%), where the percentages are of those energies' mean size. Its outer atoms shift off their symmetric places, in patterns that lie within 0.02 eV a cell of one another. The film is taken to be this form of the crystal, though it may grow in another, or be amorphous.", "method": "Plane-wave PAW DFT in our DFT code. rev-vdW-DF2 made the structures and vibrations, from starts that learned potentials proposed, and r²SCAN+rVV10, optB88-vdW and RPBE are single points on those structures. optB88-vdW is close kin to rev-vdW-DF2, so their agreement shows little, and RPBE has no dispersion, so it binds large fragments too weakly. A star marks what is adsorbed. Each fragment is alone in its cell on a clean face, where a film that grows is crowded and rough. Energies are electronic, with no zero-point energy unless they say so. The slab is W24Si60, with its lowest 48 atoms held, in a cell of 1.24 nm² by 27.5 Å, with a dipole correction. Its k-mesh is 2×2 shifted for structures and 3×3 for energies, which are extrapolated from a Gaussian smearing of 0.2 eV. Each energy had a search for lower electronic states. rev-vdW-DF2's also tested for a magnet, and the other methods have spin only where it found one. Wavenumbers are with the slab held still, so by the reduced mass the stretch of a bond to one of its atoms is too low, by up to about half where that atom is much the lighter. Reactants and products are each at their lowest found, and apart, from runs that aren't among those timed here. For a metal complex that any cycle doses, a whole silane, H2, O2, O3 and N2O, that is only among the forms in which it lands from the gas. Free molecules and solids were relaxed in rev-vdW-DF2 too, in cells and meshes of their own, and each method has one cutoff for them and the slab. Atoms count as bonded within 1.22 times the sum of their covalent radii plus 0.1 Å, and hollows of different stacking aren't told apart.", "search": "The learned potential PET-MAD began 18 scans and 40 guesses with the bonds half made, and refined the lowest, which it also tried at 24 other places. Another learned potential climbed from 32 copies of the lowest tops. DFT tried 2 of the lowest paths, and a lower one may exist. Moves between sites and conformers are taken to be faster than the step. One calculator jumped between all these structures, which is the likely cause of any warning on its trajectory's energy.", "known_errors": ["Against 15 barriers of small molecules on Ru, Rh, Ir and NiAl, derived from measurements (three are those of functionals that match molecular beams, one of them RPBE), the mean absolute error was 0.41 eV (46% of the mean size) in rev-vdW-DF2, 0.50 (55%) in r²SCAN+rVV10, 0.35 (39%) in optB88-vdW and 0.16 (18%) in RPBE. On average rev-vdW-DF2 put the 7 from the gas 0.56 eV (77%) too low, the 5 splittings on the surface 0.29 eV (31%) too low and the 3 recombinations 0.28 eV (22%) too high. In rev-vdW-DF2, 29 differences between them of over 0.2 eV (0.87 on average) were 58% off, and 86% had the right sign. So rev-vdW-DF2 missed our pass mark (0.2 eV and 25%, with differences under 50% off and 85% right in sign). RPBE met it. Trends between faces are barely tested. No measured case had a halogen, a precursor or a large ligand, or was on Mo or a silicide.", "A random 162 steps were searched again on PET-MAD alone, about three times as hard and from another seed. In rev-vdW-DF2 its top was over 0.1 eV lower (about 14% of a typical barrier) in 24, and that much higher in 11. Only 10 of the lower ones were converged saddles that lead to the products, and those were at most 0.5 eV lower.", "As a test of the program alone, VASP made r²SCAN+rVV10 single points on the same structures for 1099 steps of smaller fragments without spin. Its barriers differed from our DFT code's by a mean 0.004 eV (0.6% of their mean size), and by at most 0.03."], "outcome": "The top is a saddle that was converged on DFT's forces, with a negative curvature along its mode. DFT relaxations from its two sides gave the structures before and after it. Those could stop at 0.05 eV/Å, so either may be a shelf and no true minimum.", "top_above_the_reactants_eV": {"rev-vdW-DF2": 0.48, "r²SCAN+rVV10": 0.58, "optB88-vdW": 0.49, "RPBE": 0.61, "range": "0.13 eV, 24% of their mean size (0.10 eV without RPBE)"}, "top_above_the_free_molecule_eV": {"rev-vdW-DF2": 0.1, "r²SCAN+rVV10": 0.19, "optB88-vdW": 0.03, "RPBE": 0.78, "range": "0.75 eV, 273% of their mean size (0.16 eV without RPBE)", "signs": "too near zero to tell"}, "reaction_energy_eV": {"rev-vdW-DF2": -1.27, "r²SCAN+rVV10": -1.41, "optB88-vdW": -1.26, "RPBE": -1.24, "range": "0.17 eV, 13% of their mean size (0.15 eV without RPBE)", "signs": "agree"}, "rates": {"about": "By transition-state theory, at kT/h over the highest in free energy of the top and the two sides, with no tunnelling, diffusion or count of equivalent paths. Where two fragments meet, a constant is per site, and is to be multiplied by both coverages. The adsorbate's atoms vibrate harmonically on a rigid slab, with imaginary modes and those under 50 cm⁻¹ raised to that, which understates the entropy of what is loosely bound.", "°C": [200, 300, 400], "forward": {"rev-vdW-DF2_zero_point_change_to_the_top_eV": -0.02, "rev-vdW-DF2_prefactor_over_the_top_at_300_°C_per_s": "8.3e+11", "log10_rate_constant_per_s": {"rev-vdW-DF2": [7.0, 7.9, 8.5], "r²SCAN+rVV10": [6.0, 7.0, 7.8], "optB88-vdW": [6.9, 7.8, 8.4], "RPBE": [5.7, 6.8, 7.5], "range": [1.3, 1.1, 1.0], "range_without_RPBE": [1.0, 0.9, 0.7]}}, "backward": {"rev-vdW-DF2_zero_point_change_to_the_top_eV": 0.0, "rev-vdW-DF2_prefactor_over_the_top_at_300_°C_per_s": "2.2e+12", "log10_rate_constant_per_s": {"rev-vdW-DF2": [-6.3, -3.0, -0.7], "r²SCAN+rVV10": [-8.9, -5.2, -2.6], "optB88-vdW": [-6.3, -3.0, -0.7], "RPBE": [-7.4, -3.9, -1.5], "range": [2.6, 2.2, 1.9], "range_without_RPBE": [2.6, 2.2, 1.9]}}, "from_the_gas": {"about": "Of an ideal gas that is trapped at every collision, and then either leaves or takes this step, on 15 sites a nm².", "collisions_per_site_and_s_at_10_Pa": [8000.0, 7300.0, 6700.0], "log10_chance_per_collision": {"rev-vdW-DF2": [-5.1, -4.8, -4.5], "r²SCAN+rVV10": [-6.1, -5.6, -5.2], "optB88-vdW": [-4.4, -4.2, -4.0], "RPBE": [-12.4, -10.8, -9.6], "range": [8.0, 6.6, 5.6], "range_without_RPBE": [1.7, 1.4, 1.2]}}}, "in_rev-vdW-DF2": {"apart": {"SiH2Cl2*": "no bond to the slab", "Cl*": "Cl to 1 Si", "SiH2Cl*": "Si to 1 Si"}, "along_the_path": {"before": {"eV_against_the_top_on_the_structures_mesh": -0.48, "parting_Cl1–Si2_Å": 2.06, "bonded": "no bond to the slab"}, "top": {"eV_against_the_top_on_the_structures_mesh": 0.0, "parting_Cl1–Si2_Å": 2.17, "bonded": "Si to 1 Si"}, "after": {"eV_against_the_top_on_the_structures_mesh": -0.92, "parting_Cl1–Si2_Å": 3.21, "bonded": "Cl to 1 Si; Si to 1 Si"}}, "at_the_top": {"bonds_to_the_slab_Å": {"Si2–Si(s)": [2.7]}, "own_bonds_Å": {"Cl1–Si2": 2.17, "Si2–H3": 1.49, "Si2–H4": 1.49, "Si2–Cl5": 2.17}, "bader_charge_e": -0.29, "bader_charges_e": {"Cl1": -0.72, "Si2": 2.43, "H3": -0.63, "H4": -0.64, "Cl5": -0.73}, "work_function_eV": {"clean": 4.63, "with_it": 5.21}, "largest_move_of_a_slab_atom_Å": 0.14, "wavenumbers_cm-1": "114i 12 26 38 102 113 157 348 420 534 671 909 924 2115 2144", "structure_Å": "Cl1 0.00 0.00 2.62; Si2 -0.62 2.07 2.79; H3 -0.71 2.00 4.28; H4 0.52 2.98 2.46; Cl5 -2.50 3.13 2.61; Si(s) -0.97 1.81 0.13"}}, "notes": ["SiH2Cl2* is taken as it lands from the gas, with no full bond from its Si to the slab. A form with one may be much lower, and may be the one in which it lands on another face.", "In RPBE the reactant lies above the free molecule at this structure, so that method's rates here mean little."], "run_times": ["a search for a fragment's poses with the learned potential PET-MAD (89 atoms): 483 s on 16 vCPUs (AMD EPYC).", "a search for a step's saddles with the learned potential PET-MAD (89 atoms): 1,870 s on 16 vCPUs (AMD EPYC).", "rev-vdW-DF2 search for a saddle and its ends in our DFT code, with the learned potential PET-MAD choosing the steps, 2 runs (89 atoms): 390 to 470 s each on 16 vCPUs (AMD EPYC).", "rev-vdW-DF2 relaxation of a slab in our DFT code (84 atoms): 26 s on 16 vCPUs (AMD EPYC).", "rev-vdW-DF2 single point on a slab in our DFT code, with a search for lower electronic states, 3 runs (84 to 89 atoms): 15 to 322 s each on 16 vCPUs (AMD EPYC).", "r²SCAN+rVV10 single point on a slab in our DFT code, with a search for lower electronic states, 2 runs (84 to 89 atoms): 90 to 153 s each on 16 vCPUs (AMD EPYC).", "optB88-vdW single point on a slab in our DFT code, with a search for lower electronic states, 2 runs (84 to 89 atoms): 30 to 54 s each on 16 vCPUs (AMD EPYC).", "RPBE single point on a slab in our DFT code, with a search for lower electronic states, 2 runs (84 to 89 atoms): 39 to 54 s each on 16 vCPUs (AMD EPYC, Intel Xeon).", "searches for saddles and their ends with a learned potential, and not DFT (89 atoms): 22 s on one shared H100.", "rev-vdW-DF2 force constants of an adsorbate by finite differences in our DFT code (89 atoms): 433 s on 16 vCPUs (AMD EPYC)."]}